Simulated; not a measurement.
{"formula": "NiPd4Au3", "space_group": "I4/mmm", "property": "electric field gradients and quadrupole couplings", "method": {"name": "r²SCAN", "program": "our DFT code", "known_error": "These runs use our DFT code's usual PAW data, as the ground state did."}, "notes": ["The gradients are for atoms at rest. Vzz is the tensor's principal value of largest size. A coupling is the size of eQVzz/h, for the isotope's tabulated quadrupole moment Q (Stone, IAEA, INDC(NDS)-0833, 2021). A site's number counts its element's sites in the structure's order.", "Spin–orbit coupling is left out, which can move the gradients at and beside Au. In our tests it moved some heavy elements' by next to nothing, and Bi's in Bi₂Se₃ by over half.", "The remaining notes are on the crystal's structure and ground state.", "r²SCAN can give a metal moments that are too large, or that the real one lacks, and can choose the wrong order."], "caution": "Some of these results are doubtful; see the notes after them.", "values": {"sites": {"Ni": {"Vzz_1e21_V_per_m2": 2.03, "asymmetry": 0.18, "isotope": "61Ni", "quadrupole_coupling_size_MHz": 7.95, "highest_NQR_line_MHz": 4.0}, "Pd": {"Vzz_1e21_V_per_m2": 2.34, "asymmetry": 0.59, "isotope": "105Pd", "quadrupole_coupling_size_MHz": 37.3, "highest_NQR_line_MHz": 10.6}, "Au1": {"Vzz_1e21_V_per_m2": -7.29, "asymmetry": 0.03, "Vzz_axis": "at 39° to its shortest bond (to Pd)", "isotope": "197Au", "quadrupole_coupling_size_MHz": 96.4, "highest_NQR_line_MHz": 48.2}, "Au2": {"Vzz_1e21_V_per_m2": 0.66, "asymmetry": 0.29, "Vzz_axis": "at 68° to its shortest bond (to Au)", "isotope": "197Au", "quadrupole_coupling_size_MHz": 8.72, "highest_NQR_line_MHz": 4.42}}}, "structure": {"cell": {"a": 3.987, "c": 15.585}, "sites": [["Ni", "2a", 0, 0, 0], ["Pd", "8g", 0, 0.5, 0.1195], ["Au", "2b", 0, 0, 0.5], ["Au", "4e", 0, 0, 0.2505]], "relaxed_in": "r²SCAN", "starting_structure": "a calculated one from the Alexandria database"}, "ground_state": {"method": "r²SCAN", "program": "our DFT code", "energy_above_hull_meV_per_atom": 38, "magnetic_order": "ferromagnetic", "kind_of_order_is_decided_in_this_method": false}, "notes_on_the_results": {"notes": ["At Au2, a coarser mesh of k-points changes the gradient by 21%.", "The gradient at Pd is what is left of large parts that cancel. In our repeats of gradients over 0.3 × 10²¹ V/m² that passed our other checks, our DFT code's and VASP's sizes differed by over a quarter at 3 of 36 sites of Pd.", "The gradient at Au1 and Au2 is less sure than the known error says. Those of linear gold(I) were 11 to 38% too small, and those of square-planar gold(III) up to 1.9 mm/s off, most of all where the measured one is near zero.", "The gradient at Ni is less sure than the known error says. In our repeats of gradients over 0.3 × 10²¹ V/m² that passed our other checks, our DFT code's and VASP's sizes differed by over a quarter at 17 of 48 sites of Ni, against 4% of the sites of most other elements.", "At Ni and Pd, a coarser mesh of k-points may change the gradient by up to a quarter, or by 0.04 × 10²¹ V/m² where it is small.", "The gradients are those of the magnetic state, whose order, uneven filling of the orbitals or slight distortion can give a site a gradient or an asymmetry that the structure's symmetry forbids. Where it makes a site's atoms differ, the largest is given. Vzz runs from +2.01 to +2.34 at Pd. An NQR line leaves out the hyperfine field of that order, which would split it.", "The remaining notes are on the crystal's structure and ground state.", "The magnetic order is undecided, since an order that lay near or below parallel spins in rougher runs has no final run on this structure.", "A distortion to a lower symmetry strains the crystal by up to 0.3% and shifts atoms by up to 0.02 Å, which is averaged out in the structure that is given."]}, "run_times": {"this_property": ["Our DFT code, r²SCAN single point with electric field gradients (16 atoms, 768 k-points, spin-polarised): 6.7 min on 16 vCPUs (Intel Xeon).", "Our DFT code, r²SCAN single point with electric field gradients on a coarser k-mesh as a check (16 atoms, 405 k-points, spin-polarised): 3.1 min on 16 vCPUs (Intel Xeon).", "Together these used 2.6 vCPU-hours."]}}